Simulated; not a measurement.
{"formula": "Sr2Pt3AgGe4", "space_group": "P-4m2", "property": "optical response and colour of a metal", "method": {"name": "r²SCAN", "program": "dft", "known_error": "In our tests on 21 metals, its reflectance near 633 nm missed the measured one by 4 percentage points in the median, but by 19 to 28 in copper, TiN and AuAl₂, and in an earlier test by 38 in VN."}, "notes": ["The spectrum is that of independent particles, without local fields or spin–orbit coupling. The free electrons' damping isn't calculated, but taken as 0.1 eV. The transitions between bands are smeared by 0.1 eV, and their lifetimes, which would smooth peaks and dips, are left out.", "A reflectance is a flat surface's at normal incidence, and the colour is that of its mirror reflection in daylight. They and ε are means over polarisations. The film is free-standing and has that mean ε, and the sunlight is AM1.5G. The sphere is far smaller than the wavelength, and a value for a range is a mean over photon energy.", "The lowest plasmon is taken as the first energy at which ε₁ rises through zero with an ε₂ under 2, or under 5 if that zero is sharp. The strongest peak of energy loss can lie far higher. Over 8 eV ε₁ often grazes zero, so the plasmon can be many eV wide, and another zero could have counted. Its energy hasn't been tested against measurement."], "structure": {"cell": {"a": 4.452, "c": 10.123}, "sites": [["Sr", "2g", 0, 0.5, 0.254], ["Pt", "1a", 0, 0, 0], ["Pt", "2g", 0, 0.5, 0.6187], ["Ag", "1b", 0.5, 0.5, 0], ["Ge", "1c", 0.5, 0.5, 0.5], ["Ge", "1d", 0, 0, 0.5], ["Ge", "2g", 0, 0.5, 0.8671]], "relaxed_in": "r²SCAN", "starting_structure": "a calculated one from the Alexandria database"}, "values": {"unscreened_plasma_energy_of_free_electrons_eV": 4.58, "least_unscreened_plasma_energy_over_polarisations_eV": 2.88, "polarisation_of_plasmon_and_onset": "across c", "lowest_plasmon_eV": 13.07, "interband_onset_eV": null, "reflectance_percent": {"450 nm": 46, "550 nm": 59, "633 nm": 66, "650 nm": 67}, "permittivity_at_633_nm": {"ε1": -10, "ε2": 13}, "interband_ε2": {"0.5 eV": 66, "0.75 eV": 50, "1 eV": 35, "1.25 eV": 22, "1.5 eV": 19, "2 eV": 12, "3 eV": 6.2, "5 eV": 6.7}, "plasmonic_quality_−ε1/ε2_at_633_nm": 0.8, "colour_CIELAB": {"L*": 81, "a*": 2, "b*": 12, "C*": 12}, "sunlight_absorbed_by_an_opaque_piece_percent": 36, "daylight_through_a_10_nm_film_percent": 39, "width_of_hyperbolic_range_eV": 0.0, "absorption_of_a_small_sphere_in_water_um2_per_um3": {"400 to 700 nm": 30, "700 to 1350 nm": 5.4}, "mean_interband_ε2_from_800_to_2500_nm": 36}, "ground_state": {"method": "r²SCAN", "program": "dft", "energy_above_hull_meV_per_atom": 22, "magnetic_order": "none"}, "notes_on_the_results": {"notes": ["The free electrons' plasma energy is 4.58 eV (5.2 across c and 2.9 along c). The plasmon is given for light polarised across c, where the crystal conducts best. That polarisation's ε₁ first rises through zero at 3.37 eV, but with an ε₂ of 7.0 that is too damped to count as a plasmon. The lowest zero that is sharp, or has little loss, is the plasmon at 13.07 eV.", "Up to 8 eV, the mean ε₂ of the transitions between bands has a local peak of 7.1 at 5.7 eV. For light polarised across c, the ε₂ of the transitions between bands is already over 1 at 0.3 eV, the lowest energy that is looked at, so no onset is given. A clear window, in which it stays under 1 just above the plasmon, is looked for only where the plasmon lies under 5 eV.", "At 633 nm, depending on the polarisation, it reflects 65% across c and 69% along c, a contrast of 4 points.", "Between 0.5 and 5 eV, a small sphere of it in water absorbs with its most prominent peak at 2.96 eV, where its cross-section for each volume is 50 μm² per μm³ and ε is −2.7 + 3.7i for the polarisation that absorbs most. The sphere's plasmon needs ε₁ near −3.5 and a small ε₂.", "From 5.92 eV to 6.43 eV, ε₁ is negative for one polarisation and positive for another, and that is the widest of several such stretches. But to count as hyperbolic it has to be larger in size than ε₂ in both, and no such range is 0.05 eV wide. Within that stretch it comes nearest at 6.28 eV, where ε is 0.67 + 6.8i across c and −0.56 + 5.7i along c."]}, "run_times": {"this_property": ["r²SCAN single point with independent-particle optics (10 atoms, 294 k-points, 147-point k-mesh for the optics, 161 bands, k·p interpolation between the k-points): 2.1 min on 4 vCPUs (AMD EPYC)."]}}